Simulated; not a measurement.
{"material": "amorphous La₀.₅Sc₀.₅O₀.₉₁N₀.₃₉ on GaN", "family": "amorphous insulators on GaN and silicon carbide", "design": {"channel": "GaN", "host": "La", "guest": "Sc", "share": 0.5, "nitrogen": 0.3}, "what": "one cell of amorphous La₀.₅Sc₀.₅O₀.₉₁N₀.₃₉", "formula": "La21Sc21N16O39", "method": "Quenched from the melt with the learned potential PET-MAD, which also gave the vibrations, and relaxed with its cell in r²SCAN (our DFT code). The gap with vibrations is from one snapshot, so its difference from the gap at rest is noisy. A gap is at Γ. It passes over one filled level for every 20 anions, and up to as many empty ones that are spread over fewer than ten atoms. The optical permittivity is from r²SCAN in VASP.", "check_against_measurements": {"summary": "Barriers for holes were compared with 18 photoemission values from three groups, mostly of simple oxides on GaN. A change of insulator within one group's values was 0.63 eV off, against 1.03 eV for predicting no change, but among the metal oxides alone it was hardly better than predicting no change. Barriers for electrons failed the same check (1.6 eV off, no better than no change), and oxynitrides, the interface's own dipole and the other properties are unchecked.", "properties": {"barrier for holes": {"bar": "missed, with an error in a change of 0.63 eV, where 0.5 was allowed and predicting no change gives 1.03", "least_change_taken_as_resolved": "0.65 eV"}}, "failed": {"barrier for electrons": "an error in a change of 1.63 eV, against a bar of 0.50 and 1.60 for predicting no change"}}, "known_limit": "Against 12 measured cases on GaN and SiC, ten of this method's conduction edges were within about 0.8 eV, as often high as low. MgO's was about 3 eV too low, and that of an oxide of Al and Ti 1.5 eV too high. So a change in the barrier for electrons between insulators was no better than predicting none.", "caveats": ["By our own rule, a cell is partly crystallised if its cations' strongest Bragg peak is over half a perfect crystal's. Glassy ones have 0.15 to 0.4 of it, and some lie between.", "The hybrid's gaps of these glasses can miss those of real films by about 2 eV either way. Silica's is 9.9 eV against a measured 8.9 (Afanas'ev and Stesmans, 2000), and MgO's barriers on GaN are 2.3 eV for holes and 0.1 for electrons, against a measured 1.2 and 2.8 (Supardan and colleagues, 2019)."], "quench_ps": 14.4, "partly_crystallised": false, "density_g_cm3": 4.951, "optical_permittivity_zz": 4.889, "gap_ev": {"r2scan": 2.612, "hse06": 3.347, "dielectric_dependent_pbe0": 3.744, "dielectric_dependent_pbe0_with_vibrations": 3.606}, "cations": {"La": {"anions_around": 6.048, "median_bond_angstrom": 2.494}, "Sc": {"anions_around": 4.952, "median_bond_angstrom": 2.097}}, "largest_force_left_ev_angstrom": 0.043, "structure_from_learned_potential": {"lattice_angstrom": [[11.611, 0.0, 0.0], [0.0, 11.611, 0.0], [0.0, 0.0, 11.611]], "sites_fractional": [["La", 0.8404, 0.8263, 0.0716], ["O", 0.8655, 0.6132, 0.0793], ["N", 0.8137, 0.6268, 0.6302], ["Sc", 0.1895, 0.5361, 0.788], ["La", 0.0062, 0.7233, 0.6279], ["Sc", 0.309, 0.6874, 0.2537], ["Sc", 0.0851, 0.2313, 0.7835], ["La", 0.1097, 0.2231, 0.4469], ["O", 0.3415, 0.7084, 0.0732], ["N", 0.8698, 0.8937, 0.6242], ["N", 0.9074, 0.1065, 0.1131], ["La", 0.9516, 0.5406, 0.2775], ["N", 0.6547, 0.7934, 0.4613], ["Sc", 0.8899, 0.9108, 0.4269], ["N", 0.7357, 0.8888, 0.89], ["Sc", 0.762, 0.0656, 0.2519], ["La", 0.4058, 0.0112, 0.2228], ["O", 0.5956, 0.9896, 0.2919], ["La", 0.1546, 0.7523, 0.0032], ["Sc", 0.6158, 0.018, 0.8613], ["N", 0.8123, 0.8901, 0.2565], ["O", 0.0214, 0.253, 0.6271], ["Sc", 0.9249, 0.2639, 0.2104], ["O", 0.368, 0.6154, 0.4071], ["Sc", 0.3481, 0.0437, 0.9369], ["La", 0.2683, 0.3101, 0.1773], ["O", 0.3535, 0.3584, 0.9909], ["O", 0.6583, 0.7328, 0.1081], ["Sc", 0.1327, 0.9747, 0.7957], ["La", 0.5898, 0.263, 0.0865], ["La", 0.6222, 0.0016, 0.5033], ["O", 0.1993, 0.9232, 0.6421], ["Sc", 0.7816, 0.6633, 0.4621], ["O", 0.4531, 0.3908, 0.7332], ["La", 0.5096, 0.7959, 0.9857], ["La", 0.6769, 0.7666, 0.7031], ["O", 0.677, 0.0712, 0.6986], ["La", 0.3482, 0.4879, 0.5421], ["O", 0.0995, 0.2145, 0.2518], ["N", 0.4837, 0.9088, 0.7925], ["La", 0.0872, 0.0333, 0.1745], ["O", 0.0217, 0.5602, 0.7741], ["O", 0.7647, 0.3009, 0.6144], ["O", 0.5898, 0.4697, 0.0816], ["O", 0.1341, 0.6435, 0.236], ["Sc", 0.0763, 0.7941, 0.2995], ["Sc", 0.3417, 0.2918, 0.8356], ["O", 0.3525, 0.5045, 0.1881], ["O", 0.2525, 0.8987, 0.905], ["N", 0.4895, 0.6509, 0.6318], ["Sc", 0.8751, 0.1566, 0.946], ["Sc", 0.4191, 0.2467, 0.4119], ["Sc", 0.4795, 0.7436, 0.4663], ["O", 0.3583, 0.6088, 0.8495], ["Sc", 0.502, 0.5545, 0.7741], ["La", 0.7306, 0.3255, 0.4097], ["N", 0.4348, 0.2159, 0.24], ["N", 0.2525, 0.8552, 0.299], ["O", 0.032, 0.8218, 0.8353], ["O", 0.4917, 0.7378, 0.2806], ["N", 0.734, 0.2517, 0.2209], ["O", 0.2155, 0.6231, 0.6416], ["O", 0.0375, 0.8409, 0.1297], ["O", 0.6075, 0.649, 0.8745], ["O", 0.2694, 0.0923, 0.0863], ["La", 0.6125, 0.2589, 0.7305], ["O", 0.5091, 0.1746, 0.551], ["La", 0.8673, 0.4506, 0.7048], ["La", 0.377, 0.0606, 0.6571], ["O", 0.7006, 0.1789, 0.9206], ["La", 0.5383, 0.5285, 0.2727], ["N", 0.9507, 0.7194, 0.4185], ["La", 0.8708, 0.1159, 0.6199], ["O", 0.4953, 0.9967, 0.0327], ["O", 0.7795, 0.4742, 0.8841], ["O", 0.466, 0.1608, 0.8408], ["Sc", 0.8879, 0.9146, 0.8004], ["O", 0.1737, 0.5496, 0.97], ["O", 0.9957, 0.4007, 0.1421], ["Sc", 0.3409, 0.5354, 0.0197], ["O", 0.7448, 0.534, 0.3502], ["O", 0.9632, 0.2978, 0.8885], ["N", 0.2367, 0.13, 0.8058], ["Sc", 0.649, 0.8216, 0.2765], ["N", 0.9756, 0.0704, 0.8148], ["N", 0.0555, 0.9709, 0.3943], ["La", 0.3418, 0.7811, 0.712], ["O", 0.2037, 0.3701, 0.7637], ["N", 0.793, 0.0847, 0.4286], ["La", 0.9732, 0.4816, 0.9699], ["O", 0.2691, 0.3409, 0.415], ["O", 0.9313, 0.352, 0.37], ["Sc", 0.2234, 0.9419, 0.4532], ["O", 0.4083, 0.8883, 0.5285], ["O", 0.2909, 0.1029, 0.4562], ["Sc", 0.7027, 0.5737, 0.0052], ["O", 0.5159, 0.3967, 0.4268]]}, "structure_after_r2scan": {"lattice_angstrom": [[11.728, -0.213, 0.008], [-0.213, 11.823, 0.102], [0.008, 0.102, 11.396]], "sites_fractional": [["La", 0.84, 0.8192, 0.0753], ["O", 0.8668, 0.6116, 0.0692], ["N", 0.8073, 0.6352, 0.63], ["Sc", 0.1836, 0.5307, 0.7784], ["La", 0.0051, 0.729, 0.6288], ["Sc", 0.3076, 0.6889, 0.25], ["Sc", 0.0867, 0.2284, 0.7825], ["La", 0.1277, 0.2035, 0.4503], ["O", 0.3311, 0.7055, 0.0646], ["N", 0.8658, 0.8979, 0.6232], ["N", 0.9105, 0.115, 0.1171], ["La", 0.9495, 0.5441, 0.2753], ["N", 0.6478, 0.7912, 0.4557], ["Sc", 0.8959, 0.9177, 0.4253], ["N", 0.7355, 0.8902, 0.8971], ["Sc", 0.7667, 0.0685, 0.2512], ["La", 0.4072, 0.0068, 0.2321], ["O", 0.5999, 0.9956, 0.2948], ["La", 0.143, 0.7508, 0.005], ["Sc", 0.6168, 0.0133, 0.8692], ["N", 0.8094, 0.8951, 0.2542], ["O", 0.0311, 0.2388, 0.621], ["Sc", 0.9311, 0.2689, 0.2196], ["O", 0.3795, 0.6136, 0.3986], ["Sc", 0.3465, 0.0437, 0.9431], ["La", 0.2813, 0.3032, 0.1775], ["O", 0.3403, 0.3629, 0.9838], ["O", 0.6588, 0.719, 0.1165], ["Sc", 0.1328, 0.9744, 0.7962], ["La", 0.5985, 0.2628, 0.0941], ["La", 0.6294, 0.0018, 0.5074], ["O", 0.1982, 0.9143, 0.645], ["Sc", 0.7805, 0.6725, 0.4581], ["O", 0.4589, 0.389, 0.7284], ["La", 0.5083, 0.7911, 0.9986], ["La", 0.6734, 0.7672, 0.7049], ["O", 0.6747, 0.0736, 0.7058], ["La", 0.3519, 0.4861, 0.5394], ["O", 0.1017, 0.2201, 0.2535], ["N", 0.4837, 0.9061, 0.7951], ["La", 0.0833, 0.0397, 0.1698], ["O", 0.0178, 0.5574, 0.762], ["O", 0.7649, 0.3002, 0.6146], ["O", 0.6014, 0.4637, 0.092], ["O", 0.1312, 0.6507, 0.2282], ["Sc", 0.0811, 0.7968, 0.301], ["Sc", 0.3409, 0.2917, 0.8292], ["O", 0.3539, 0.5039, 0.184], ["O", 0.2442, 0.903, 0.9115], ["N", 0.4868, 0.6535, 0.6322], ["Sc", 0.8739, 0.1547, 0.9472], ["Sc", 0.4303, 0.2468, 0.4151], ["Sc", 0.4735, 0.7486, 0.4639], ["O", 0.3534, 0.5961, 0.8434], ["Sc", 0.4999, 0.552, 0.7748], ["La", 0.7278, 0.3341, 0.4083], ["N", 0.4439, 0.2136, 0.2418], ["N", 0.2554, 0.8463, 0.3113], ["O", 0.0243, 0.8224, 0.8354], ["O", 0.4801, 0.7638, 0.2624], ["N", 0.7407, 0.2496, 0.226], ["O", 0.2159, 0.6222, 0.6342], ["O", 0.0369, 0.8468, 0.1326], ["O", 0.6012, 0.6488, 0.8782], ["O", 0.2736, 0.0935, 0.0925], ["La", 0.6163, 0.2584, 0.7412], ["O", 0.5199, 0.173, 0.5516], ["La", 0.857, 0.4604, 0.6955], ["La", 0.3878, 0.0551, 0.6616], ["O", 0.7003, 0.1728, 0.9279], ["La", 0.5417, 0.5408, 0.2691], ["N", 0.9506, 0.7261, 0.4181], ["La", 0.8679, 0.1228, 0.6228], ["O", 0.4902, 0.9883, 0.0368], ["O", 0.764, 0.4676, 0.8764], ["O", 0.4626, 0.1616, 0.8452], ["Sc", 0.8863, 0.9162, 0.8012], ["O", 0.1586, 0.5515, 0.9614], ["O", 0.9917, 0.4055, 0.1416], ["Sc", 0.3204, 0.5346, 0.0151], ["O", 0.7464, 0.5405, 0.3522], ["O", 0.9589, 0.2954, 0.8797], ["N", 0.2367, 0.1286, 0.8026], ["Sc", 0.6444, 0.8302, 0.2758], ["N", 0.9771, 0.0683, 0.8194], ["N", 0.0645, 0.9737, 0.3905], ["La", 0.3417, 0.7759, 0.7159], ["O", 0.2055, 0.3685, 0.7547], ["N", 0.8022, 0.0802, 0.4292], ["La", 0.9643, 0.4743, 0.9634], ["O", 0.2818, 0.3314, 0.4227], ["O", 0.925, 0.3638, 0.3713], ["Sc", 0.2268, 0.9373, 0.4604], ["O", 0.4088, 0.8872, 0.5318], ["O", 0.3024, 0.0943, 0.4534], ["Sc", 0.7018, 0.5715, 0.0027], ["O", 0.5205, 0.4018, 0.4206]]}, "run_times": ["r²SCAN and HSE06 on the channel's crystal in our DFT code (4 atoms): 11 s on 16 vCPUs (Intel Xeon).", "melt, quench and vibrations of the glass with PET-MAD, 6 runs (97 atoms): 1,672 to 2,139 s each on 4 vCPUs (AMD EPYC).", "r²SCAN relaxation of the glass in our DFT code, 6 runs (97 atoms): 268 to 889 s each on 16 vCPUs (AMD EPYC).", "levels of the glass in our DFT code, once with HSE06 and twice with dielectric-dependent PBE0, 6 runs (97 atoms): 283 to 752 s each on 16 vCPUs (AMD EPYC).", "melt and quench of the insulator on the channel with PET-MAD, 10 runs (282 atoms): 1,044 to 1,842 s each on 16 vCPUs (AMD EPYC, Intel Xeon).", "r²SCAN relaxation of the stack in our DFT code, 10 runs (372 atoms): 539 to 1,372 s each on 16 vCPUs (AMD EPYC, Intel Xeon)."]}